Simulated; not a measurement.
{"formula": "V5Rh6Ga", "space_group": "Immm", "property": "Bader charges", "method": {"name": "r²SCAN, with Bader's analysis of the density", "program": "our DFT code", "known_error": "In our tests on over 100 crystals, our DFT code's and VASP's mean charges of an element differed by 0.01 e in the median, and by about 0.3 e at most, in perchlorates, where our DFT code's match a calculation with all the electrons."}, "notes": ["Sites are numbered by element in the order of the structure's list, and are given only where an element's atoms differ by 0.05 e or more.", "A Bader charge is not an oxidation state: in a salt it's usually smaller, and in an alloy it also counts how the atoms share the space.", "Our own script averages the atoms' charges, and gives any maximum of the density on a bond between two like atoms of a non-metal or metalloid to those atoms.", "Electrons between the atoms, as in an electride, count as an atom's unless the density has a maximum there.", "The remaining notes are on the crystal's structure and ground state.", "r²SCAN can give a metal moments that are too large, or that the real one lacks, and can choose the wrong order."], "caution": "The crystal's structure or ground state is in some doubt; see the notes after the results.", "values": {"mean_charges_e": {"V": 1.08, "Rh": -0.98, "Ga": 0.46}, "charges_of_unlike_sites_e": {"V1": 0.96, "V2": 1.19, "V3": 1.03}, "mean_basin_volumes_Å3": {"V": 9.8, "Rh": 17.1, "Ga": 10.9}}, "structure": {"cell": {"a": 3.993, "b": 6.957, "c": 11.701}, "sites": [["V", "2a", 0, 0, 0], ["V", "4i", 0, 0, 0.3124], ["V", "4j", 0.5, 0, 0.146], ["Rh", "4h", 0, 0.2247, 0.5], ["Rh", "8l", 0, 0.2669, 0.1692], ["Ga", "2d", 0.5, 0, 0.5]], "relaxed_in": "r²SCAN", "starting_structure": "a calculated one from the Alexandria database"}, "ground_state": {"method": "r²SCAN", "program": "our DFT code", "energy_above_hull_meV_per_atom": 0, "magnetic_order": "antiferromagnetic", "kind_of_order_is_decided_in_this_method": false}, "notes_on_the_results": {"notes": ["The remaining notes are on the crystal's structure and ground state.", "The magnetic order is undecided, since the lowest states are too close to rank with confidence."]}, "run_times": {"this_property": ["Our DFT code, r²SCAN single point with Bader charges (24 atoms, 320 k-points, spin-polarised): 2.6 min on 16 vCPUs (AMD EPYC)."]}}